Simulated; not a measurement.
{"formula": "Sn2SeS", "space_group": "R3m", "property": "band gap", "method": {"name": "HSE06, without phonons or spin–orbit coupling, but for the values that name the coupling", "program": "dft", "known_error": "In our tests on 27 semiconductors to which it gave under 1 eV, HSE06 missed the measured gap by 0.2 eV on average."}, "notes": ["HSE06's band edges were sought on its k-mesh, at points where the ground state's bands lie at or near their edges, and where its own levels pointed to a narrower gap. So a place that symmetry doesn't fix is usually taken from those bands, and is only rough.", "The change that spin–orbit coupling makes to the gap is from HSE06 made self-consistent with it.", "The gap with the coupling is the one to compare with measurement.", "In our tests on 16 gaps under 4 eV, HSE06 with the coupling was 0.2 eV narrower than measured on average, and it can be 1 eV narrower in an ionic crystal.", "Coordinates of k are in the reciprocal axes of the conventional cell."], "caution": "The crystal's structure or ground state is in some doubt; see the notes after the results.", "structure": {"cell": {"a": 3.949, "c": 24.777}, "sites": [["Sn", "3a", 0, 0, 0], ["Sn", "3a", 0, 0, 0.1752], ["Se", "3a", 0, 0, 0.396], ["S", "3a", 0, 0, 0.5654]], "relaxed_in": "r²SCAN+rVV10", "starting_structure": "a calculated one from the Alexandria database"}, "values": {"band_gap_eV": 0.21, "gap_type": "indirect", "valence_top_at": "near k = (0.06, 0.01, 0)", "conduction_bottom_at": "near k = (0.44, 0, 0.92)", "least_direct_gap_eV": 1.19, "least_direct_gap_at": "near k = (0.02, 0.02, 0)", "band_gap_with_spin_orbit_eV": 0.1, "least_direct_gap_with_spin_orbit_eV": 1.05}, "ground_state": {"method": "r²SCAN+rVV10", "program": "dft", "energy_above_hull_meV_per_atom": 107, "band_gap_eV": 0.0, "band_gap_with_spin_orbit_eV": 0.0, "magnetic_order": "none"}, "notes_on_the_results": {"notes": ["The remaining notes are on the crystal's structure and ground state.", "Another structure of this formula, one from the Materials Project in space group Pmc2_1, lies 101 meV per atom below the crystal.", "The ground state's bands, in r²SCAN+rVV10, touch or overlap only slightly, and that functional can close a real gap."]}, "run_times": {"this_property": ["HSE06 single point with band energies, 2 runs (4 atoms): 10 s (49 k-points, bands at 3 k-points) and 28 s (196 k-points, bands at 6 k-points) on 16 vCPUs (Intel Xeon).", "HSE06+SOC single point with band energies (4 atoms, 49 k-points, bands at 3 k-points): 94 s on 16 vCPUs (Intel Xeon).", "Together these used 35 vCPU-minutes."]}}